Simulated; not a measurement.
{"formula": "SrUO2(TeO3)2", "space_group": "C2/m", "property": "relaxed structure and formation energy", "method": {"name": "r²SCAN+rVV10", "program": "dft", "known_error": "On compounds of Pa to Cm in our tests, with or without rVV10, it missed over 50 measured formation enthalpies by 0.07 to 0.08 eV per atom and 147 volumes by 2.2% on average. Its competing phases and elements may have used any of our builds. Put on one zero, their energies agreed within 0.13 meV per atom in nine of ten, but about one magnetic run in fifty ended in another state."}, "notes": ["A learned potential took the relaxation's first steps, and DFT finished it. No distortion of lower symmetry was looked for, except any that an order of spins or orbitals brings, so the crystal may be unstable against one.", "The values with spin–orbit coupling rest on a further run, with no atom moved. All the others leave it out. With Pa to Cm we haven't tested the coupling's effect on the formation energy against measurement, and it can differ much between functionals and between programs.", "The hull is built from a list of measured and predicted phases of these elements, in the same method. Most of those were relaxed by a learned potential and then loosely by DFT, which in a few left the potential's cell as it was.", "In our tests the cohesive energies of Th to Cm missed by up to 1 eV per atom.", "A label such as O1 counts that element's sites, in the structure's order.", "Our list of phases has no other structure of this formula, so none was compared.", "Uranium has no stable isotope, so this crystal is radioactive.", "Where empty 5f levels set the gap, that in r²SCAN+rVV10 can be far narrower than a hybrid functional's, and we haven't tested it against measurement.", "With spin–orbit coupling a gap in r²SCAN+rVV10 is usually too narrow, so it needn't be nearer the real one than the gap without."], "values": {"formation_energy_eV_per_atom": -2.288, "energy_above_hull_meV_per_atom": 28, "cohesive_energy_eV_per_atom": 5.27, "band_gap_eV": 2.44, "gap_is_direct": false, "least_direct_gap_eV": 2.46, "density_g_per_cm3": 6.13, "volume_Å3_per_atom": 15.99, "magnetic_order": "none", "formation_energy_with_spin_orbit_eV_per_atom": -2.293, "band_gap_with_spin_orbit_eV": 2.25, "least_direct_gap_with_spin_orbit_eV": 2.25, "dimensions_of_bonding": 2, "is_polar": false, "nearest_neighbours_Å": {"U–O": 1.82, "Te–O": 1.84, "Sr–O": 2.46}, "neighbours": {"Sr": "10 O (2 at 2.46, 4 at 2.65 and 4 at 3.20 Å)", "U": "6 O (2 at 1.82 and 4 at 2.25 Å, the nearest two 180° apart) [UO₆ octahedron, uneven bonds, angles 87 to 93°]", "Te": "3 O (1 at 1.84 and 2 at 1.92 Å) [TeO₃ trigonal pyramid]", "O1": "1 Te at 1.84 Å and 1 Sr at 2.46 Å", "O2": "1 U at 1.82 Å and 2 Sr at 3.20 Å", "O3": "1 Te at 1.92 Å, 1 U at 2.25 Å and 1 Sr at 2.65 Å"}, "shortest_distances_of_other_pairs_Å": {"Sr–U": 3.97}, "lowest_mixture_of_other_formulas": [{"formula": "UTe3O9", "space_group": "Pa-3", "share_of_atoms": 0.5, "formation_energy_eV_per_atom": -1.817}, {"formula": "SrUO4", "space_group": "R-3m", "share_of_atoms": 0.269, "formation_energy_eV_per_atom": -3.498, "structure_is_from": "the Materials Project"}, {"formula": "Sr3Te4O11", "space_group": "P-1", "share_of_atoms": 0.231, "formation_energy_eV_per_atom": -2.019, "structure_is_from": "the Materials Project"}], "energy_above_that_mixture_meV_per_atom": 28}, "structure": {"cell": {"a": 13.088, "b": 5.752, "c": 5.46, "beta": 110.96}, "sites": [["Sr", "2a", 0, 0, 0], ["U", "2d", 0, 0.5, 0.5], ["Te", "4i", 0.2126, 0, 0.7227], ["O", "4i", 0.1772, 0, 0.3657], ["O", "4i", 0.4299, 0, 0.7342], ["O", "8j", 0.1109, 0.2274, 0.7534]], "relaxed_in": "r²SCAN+rVV10", "before_relaxation": {"source": "a calculated one from the Alexandria database", "space_group": "C2/m", "cell": {"a": 13.291, "b": 5.887, "c": 5.668, "beta": 110.85}, "sites": [["Sr", "2a", 0, 0, 0], ["U", "2d", 0, 0.5, 0.5], ["Te", "4i", 0.2062, 0, 0.7109], ["O", "4i", 0.1711, 0, 0.3642], ["O", "4i", 0.4273, 0, 0.7236], ["O", "8j", 0.1071, 0.2275, 0.7475]]}}, "notes_on_the_results": {"notes": ["Through its 10 O, Sr shares edges with 2 Sr, 4 U and 2 Te, and corners with 2 Te. Through its 6 O, U shares edges with 4 Sr, and corners with 4 Te. Through its 3 O, Te shares an edge with 1 Sr, and corners with 1 Sr and 2 U.", "The strongest bonds, judged by their lengths, form layers, and the shortest contact between those is Te–O at 2.82 Å.", "The formation energy is relative to fcc Sr (ferromagnetic in r²SCAN+rVV10, unlike the real metal; the moments lower that metal by about 8 meV per Sr atom), α-U, trigonal Te and O₂ molecules.", "No moments survive from a start with parallel spins.", "The band gap is indirect, from Γ to the zone-boundary point k = (0, 0, 0.5). The least direct gap lies at Γ. Here k is in the reciprocal axes of the conventional cell."]}, "run_times": {"relaxation_and_ground_state": ["The learned potential PET-OMat, first guess at the structure, which DFT may not use (12 atoms): 10 s on 4 vCPUs (AMD EPYC).", "r²SCAN+rVV10 single point, 2 runs (12 atoms): 16 s (32 k-points) and 32 s (48 k-points, spin-polarised) on 4 vCPUs (Intel Xeon).", "r²SCAN+rVV10 relaxation, 2 runs (12 atoms): 16 s (243 k-points, 2 steps) and 2.1 min (48 k-points, 15 steps) on 16 vCPUs.", "r²SCAN+rVV10 single point with band energies (12 atoms, 48 k-points, bands at 109 k-points): 8 s on 16 vCPUs (Intel Xeon).", "r²SCAN+rVV10 single point with band energies (12 atoms, 48 k-points, bands at 10 k-points): 21 s on 4 vCPUs (Intel Xeon).", "r²SCAN+rVV10+SOC single point with band energies, 2 runs (12 atoms, 32 k-points): 14 s (bands at 11 k-points) and 19 s (with a search for the band edges over many further k-points) on 16 vCPUs (Intel Xeon).", "Together these used 55 vCPU-minutes."]}}